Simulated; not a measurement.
{"formula": "Nd3Ni6Ga2", "space_group": "Im-3m", "property": "phonon spectrum", "method": {"name": "harmonic phonons by finite displacements in r²SCAN", "program": "Our DFT code for the forces and phonopy 4.13 for the interpolation, with our own scripts for the force constants and sums", "known_error": "In our tests of r²SCAN, 11 of 136 crystals with a measured structure had an imaginary mode, and in 7 crystals whose lowest mode was at 20i to 73i cm⁻¹, VASP's lay within 9 cm⁻¹ of it."}, "notes": ["The force constants are from frozen waves at 3 distinct wavevectors, on a superlattice that is at least 15 Å across. The softest waves were calculated again with more k-points.", "The electrons are smeared by 0.15 eV, which weakens any anomaly that comes from the Fermi surface.", "The zone's boundary is listed only where a wave doubles the cell.", "In a metal an imaginary mode can depend on the functional: in our test on a compound without moments, one of about 70i cm⁻¹ in r²SCAN was a real 75 in PBEsol.", "The k-points can move a metal's low modes far: in our tests a denser mesh raised one by half in one metal, and made a large imaginary one real in another.", "The dispersion's lines are in the reciprocal axes of the conventional cell, and run from Γ up to the wave that doubles the primitive cell. A point with * is interpolated, which is least sure for the lowest branches, and can make a real mode imaginary.", "A negative frequency is an imaginary one.", "Our tests of these vibrations against measurement had no crystal with a partly filled 4f shell in the core.", "The remaining notes are on the crystal's structure and ground state.", "Nd is calculated as trivalent, with its 4f electrons held in the core, so their moment and levels are left out. Its PAW file is pslibrary's, regenerated with an added f projector that was set by agreement with VASP."], "caution": "Some of these results are doubtful; see the notes after them.", "values": {"has_imaginary_modes": true, "most_imaginary_frequency_cm-1": -24, "most_imaginary_at": "Γ", "highest_frequency_cm-1": 240, "optical_frequencies_at_gamma_cm-1": [-24, 80, 80, 81, 81, 81, 87, 87, 87, 98, 98, 98, 98, 98, 98, 99, 99, 99, 103, 124, 124, 124, 127, 129, 129, 129, 129, 129, 148, 148, 148, 152, 152, 152, 154, 154, 154, 160, 160, 162, 162, 162, 164, 164, 164, 164, 164, 164, 173, 182, 182, 182, 194, 194, 194, 208, 208, 208, 229, 229, 229, 236, 236], "frequencies_at_zone_boundary_cm-1": {"N": [44, 52, 60, 67, 67, 73, 79, 83, 84, 85, 86, 91, 92, 93, 96, 102, 102, 102, 105, 106, 109, 117, 122, 122, 123, 126, 129, 131, 132, 137, 139, 140, 141, 143, 143, 143, 146, 146, 147, 150, 150, 155, 155, 158, 158, 159, 161, 165, 166, 171, 171, 174, 174, 177, 177, 180, 189, 191, 211, 212, 224, 225, 226, 228, 234, 236], "H": [76, 82, 82, 82, 84, 84, 84, 84, 84, 84, 84, 84, 87, 87, 87, 111, 111, 111, 112, 112, 112, 112, 112, 115, 115, 115, 125, 125, 125, 133, 136, 136, 136, 138, 138, 138, 146, 146, 146, 146, 146, 152, 152, 152, 156, 156, 156, 166, 169, 169, 169, 170, 170, 170, 192, 192, 192, 197, 197, 198, 216, 216, 216, 240, 240, 240]}, "dispersion_cm-1": {"(ζ, 0, 0)": {"ζ = 0": [-24, 0, 0, 0, 80, 80, 81, 81, 81, 87, 87, 87, 98, 98, 98, 98, 98, 98, 99, 99, 99, 103, 124, 124, 124, 127, 129, 129, 129, 129, 129, 148, 148, 148, 152, 152, 152, 154, 154, 154, 160, 160, 162, 162, 162, 164, 164, 164, 164, 164, 164, 173, 182, 182, 182, 194, 194, 194, 208, 208, 208, 229, 229, 229, 236, 236], "ζ = 1/2*": [45, 45, 58, 69, 75, 77, 84, 84, 90, 90, 90, 90, 91, 94, 96, 96, 97, 97, 97, 102, 105, 105, 117, 124, 124, 128, 130, 130, 130, 132, 138, 143, 143, 143, 144, 144, 145, 151, 151, 151, 153, 156, 157, 157, 158, 159, 162, 162, 165, 169, 173, 173, 174, 174, 176, 189, 189, 196, 202, 214, 214, 219, 227, 235, 235, 238], "ζ = 1": [76, 82, 82, 82, 84, 84, 84, 84, 84, 84, 84, 84, 87, 87, 87, 111, 111, 111, 112, 112, 112, 112, 112, 115, 115, 115, 125, 125, 125, 133, 136, 136, 136, 138, 138, 138, 146, 146, 146, 146, 146, 152, 152, 152, 156, 156, 156, 166, 169, 169, 169, 170, 170, 170, 192, 192, 192, 197, 197, 198, 216, 216, 216, 240, 240, 240]}, "(ζ, ζ, 0)": {"ζ = 0": [-24, 0, 0, 0, 80, 80, 81, 81, 81, 87, 87, 87, 98, 98, 98, 98, 98, 98, 99, 99, 99, 103, 124, 124, 124, 127, 129, 129, 129, 129, 129, 148, 148, 148, 152, 152, 152, 154, 154, 154, 160, 160, 162, 162, 162, 164, 164, 164, 164, 164, 164, 173, 182, 182, 182, 194, 194, 194, 208, 208, 208, 229, 229, 229, 236, 236], "ζ = 1/4*": [25, 32, 36, 55, 72, 75, 82, 85, 86, 86, 90, 90, 95, 95, 96, 96, 98, 100, 101, 102, 103, 105, 120, 124, 126, 127, 128, 129, 130, 133, 134, 145, 146, 147, 147, 149, 149, 150, 152, 155, 155, 157, 158, 159, 160, 161, 163, 165, 165, 168, 168, 173, 179, 180, 182, 185, 189, 192, 209, 211, 215, 228, 229, 231, 233, 236], "ζ = 1/2": [44, 52, 60, 67, 67, 73, 79, 83, 84, 85, 86, 91, 92, 93, 96, 102, 102, 102, 105, 106, 109, 117, 122, 122, 123, 126, 129, 131, 132, 137, 139, 140, 141, 143, 143, 143, 146, 146, 147, 150, 150, 155, 155, 158, 158, 159, 161, 165, 166, 171, 171, 174, 174, 177, 177, 180, 189, 191, 211, 212, 224, 225, 226, 228, 234, 236]}, "(ζ, ζ, ζ)": {"ζ = 0": [-24, 0, 0, 0, 80, 80, 81, 81, 81, 87, 87, 87, 98, 98, 98, 98, 98, 98, 99, 99, 99, 103, 124, 124, 124, 127, 129, 129, 129, 129, 129, 148, 148, 148, 152, 152, 152, 154, 154, 154, 160, 160, 162, 162, 162, 164, 164, 164, 164, 164, 164, 173, 182, 182, 182, 194, 194, 194, 208, 208, 208, 229, 229, 229, 236, 236], "ζ = 1/2*": [62, 62, 63, 63, 63, 65, 65, 65, 84, 84, 84, 92, 92, 92, 102, 108, 108, 108, 110, 110, 110, 118, 118, 126, 127, 127, 127, 137, 137, 137, 139, 139, 139, 143, 143, 149, 149, 149, 149, 149, 150, 150, 150, 157, 157, 157, 160, 160, 167, 167, 167, 173, 173, 173, 181, 181, 181, 188, 224, 224, 224, 226, 226, 228, 228, 228], "ζ = 1": [76, 82, 82, 82, 84, 84, 84, 84, 84, 84, 84, 84, 87, 87, 87, 111, 111, 111, 112, 112, 112, 112, 112, 115, 115, 115, 125, 125, 125, 133, 136, 136, 136, 138, 138, 138, 146, 146, 146, 146, 146, 152, 152, 152, 156, 156, 156, 166, 169, 169, 169, 170, 170, 170, 192, 192, 192, 197, 197, 198, 216, 216, 216, 240, 240, 240]}}, "density_of_states": {"bin_width_cm-1": 20, "percent_of_modes": [0, 1, 3, 6, 15, 10, 13, 21, 13, 5, 5, 7, 0], "percent_imaginary": "<0.1"}, "mean_frequency_cm-1": null, "zero_point_energy_meV_per_atom": null, "vibrational_entropy_J_per_K_mol_atoms": null, "isochoric_heat_capacity_J_per_K_mol_atoms": null}, "structure": {"cell": {"a": 8.999}, "sites": [["Nd", "12e", 0.2915, 0, 0], ["Ni", "24h", 0, 0.3345, 0.3345], ["Ga", "8c", 0.25, 0.25, 0.25]], "relaxed_in": "r²SCAN", "starting_structure": "a calculated one from the Materials Project"}, "ground_state": {"method": "r²SCAN", "program": "our DFT code", "energy_above_hull_meV_per_atom": 15, "magnetic_order_without_4f_moments": "none"}, "notes_on_the_results": {"notes": ["There are imaginary modes at 1 of the 3 wavevectors that were calculated. The lowest calculated mode is 24i cm⁻¹ at Γ. It has 100% of its kinetic energy on Ni. Ni moves furthest. So the crystal, as calculated, would probably distort at 0 K, unless zero-point motion prevents it. Heat can make such a structure stable, which harmonic phonons can't show.", "The sums over the modes don't count as values, since they need every mode to be real. With every imaginary mode taken as a real one of the same size, the sums over the zone give a mean frequency of 139 cm⁻¹, a zero-point energy of 25.9 meV per atom, and at 298 K an entropy of 37.1 and a heat capacity of 23.9 J/(K·mol of atoms)."]}, "run_times": {"this_property": ["Our DFT code, r²SCAN single point (22 atoms, 256 k-points): 76 s on 4 vCPUs (Intel Xeon).", "Our DFT code, r²SCAN single point, 26 runs: from 51 s to 16 min (both of those: 22 atoms, 864 k-points) on 16 vCPUs, summing to 2.9 h.", "phonopy, phonon spectrum and thermal properties from given force constants (22 atoms): 3 s on 4 vCPUs (AMD EPYC).", "phonopy, phonon density of states from given force constants (22 atoms): 3 s on 4 vCPUs (AMD EPYC).", "phonopy, phonon dispersion from given force constants (22 atoms): 3 s on 4 vCPUs (AMD EPYC).", "Together these used 47 vCPU-hours."]}}